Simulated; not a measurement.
{"formula": "Cu3Sn", "space_group": "I4/mmm", "property": "surface energy and work function", "of": {"face": "(1 0 1)", "termination": "half a plane of Cu, with Cu at 0.86 Å and Sn at 1.71 Å beneath it as cut"}, "method": {"name": "r²SCAN on a slab", "program": "dft", "known_error": "In our r²SCAN tests, work functions were 0.2 eV too low on average and up to 0.7 (37 faces of 16 crystals), and five elements' mean surface energies within 21% of measurement; compounds' are untested."}, "notes": ["The surface stress is rough: in our test on one face of a metal, it went from 0.8 to 1.9 N/m with the mesh and the thickness.", "The cut leaves half of one plane on each side, and a face that ends in a whole plane can have very different values.", "The cut breaks 36.8 Cu–Cu (2.70 to 2.72 Å) and 24.5 Cu–Sn (2.70 to 2.72 Å) bonds per nm², for the two new faces together.", "The slab is bare and stoichiometric. A learned potential (PET-OMat) chose its cut and starting positions, from which r²SCAN relaxed it. A reconstruction may have been missed, and no other thickness was tried.", "The values leave out spin–orbit coupling.", "The remaining notes are on the crystal's structure and ground state.", "r²SCAN puts grey tin, the reference for Sn, about 0.1 eV per atom too far below white tin, the metal (against the real difference in Mehl et al., arXiv:2010.07168). So a metal's formation energy can be about 0.1 eV too high for each Sn atom, as our fit to measured intermetallics also finds, with a wide scatter. That changes its energy above the hull only where elemental Sn is a competing phase."], "caution": "Some of these results are doubtful; see the notes after them.", "values": {"surface_energy_J_per_m2": 0.92, "work_function_eV": 4.42, "tensile_surface_stress_averaged_over_directions_N_per_m": 0.8, "outer_atoms_move_out_from_slab_middle_A": {"Cu": -0.8}}, "structure": {"cell": {"a": 3.851, "c": 7.552}, "sites": [["Cu", "2a", 0, 0, 0], ["Cu", "4d", 0, 0.5, 0.25], ["Sn", "2b", 0, 0, 0.5]], "relaxed_in": "r²SCAN", "starting_structure": "a calculated one from the Alexandria database", "slab": {"atoms": 40, "thickness_A": 17.2, "surface_cell": {"a": 4.66, "b": 7.16, "gamma": 101.8}}}, "ground_state": {"method": "r²SCAN", "program": "dft", "energy_above_hull_meV_per_atom": 68, "magnetic_order": "none"}, "notes_on_the_results": {"notes": ["Relaxing forms new Cu–Cu bonds of 2.64 Å in place of severed ones.", "It moves Sn atoms by up to 1.5 Å, so the values are of a face that has rearranged, and may no longer end as it was cut.", "The remaining notes are on the crystal's structure and ground state.", "Another structure of this formula, one from the Materials Project in space group P6_3/mmc, lies 41 meV per atom below the crystal."]}, "run_times": {"this_property": ["The learned potential PET-OMat, first guess at the structure, which DFT may not use (4 atoms): 7 s on 4 vCPUs (Intel Xeon).", "The learned potential PET-OMat, screening and relaxations of candidate slabs, 3 runs (at most 112 atoms): from 29 s (1 face) to 2.8 min (13 faces) on 16 vCPUs (Intel Xeon), summing to 3.9 min.", "r²SCAN relaxation in a fixed cell, 4 runs (cell with vacuum): from 19 s (28 atoms, 56 k-points, 4 steps) to 2.1 min (40 atoms, 48 k-points, 4 steps) on 16 vCPUs, summing to 4.7 min.", "r²SCAN single point, 5 runs: from 35 s (8 atoms, 1,824 k-points) to 2.1 min (32 atoms, 120 k-points, cell with vacuum) on 16 vCPUs, summing to 5.6 min.", "r²SCAN single point, 3 runs: from 42 s (4 atoms, 3,600 k-points) to 85 s (16 atoms, 225 k-points, cell with vacuum) on 4 vCPUs (Intel Xeon), summing to 2.9 min.", "Together these used 4.0 vCPU-hours.", "These runs were for 4 cuts of its faces together."]}}